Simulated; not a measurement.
{"formula": "ThS2", "space_group": "Pnma", "property": "relaxed structure and ground state", "method": {"name": "LAK", "program": "VASP 6.6.1", "in_general": "The crystal is relaxed with density functional theory in VASP, a plane-wave PAW code, using LAK, a meta-GGA functional, with spin. DFT starts from a learned potential's guess (PET-MAD or PET-OMat) where that lies near the starting structure, and from the starting structure too where the guess goes far. A few collinear magnetic orders are tried wherever a moment survives, and the relaxation keeps the starting symmetry unless such an order lowers it. All this is at 0 K, for perfectly ordered crystals, without zero-point energy, spin–orbit coupling, a Hubbard U or long-range dispersion forces. VASP gives the energies, forces and stresses, and our own optimiser moves the atoms and the cell, with the stress corrected for the finite cutoff."}, "notes": ["Thorium has no stable isotope, so this crystal is radioactive."], "values": {"volume_Å3_per_atom": 23.54, "density_g_per_cm3": 6.96, "formation_energy_eV_per_atom": -2.338, "band_gap_eV": 1.97, "least_direct_gap_eV": 1.97, "magnetic_order": "none"}, "structure": {"cell": {"a": 7.363, "b": 4.393, "c": 8.735}, "sites": [["Th", "4c", 0.2525, 0.25, 0.1107], ["S", "4c", 0.3614, 0.25, 0.4259], ["S", "4c", 0.4759, 0.25, 0.8377]], "relaxed_in": "LAK", "starting_structure": "a measured one from the Crystallography Open Database", "before_relaxation": {"space_group": "Pnma", "cell": {"a": 7.267, "b": 4.273, "c": 8.615}, "sites": [["Th", "4c", 0.2474, 0.25, 0.1198], ["S", "4c", 0.3597, 0.25, 0.4302], ["S", "4c", 0.4703, 0.25, 0.8338]]}}, "measured": ["Measured at an unlisted temperature: a = 7.267 Å, b = 4.273 Å and c = 8.615 Å (Zeitschrift für Naturforschung A 39, 778, 1984; COD 7222862). The relaxed volume is 5.6% larger. In the measured cell, the relaxed fractional coordinates put every atom within 0.09 Å of its measured place."], "notes_on_the_results": {"notes": ["Relaxed ThS₂: space group Pnma, 12 atoms in the primitive cell, 23.54 Å³ per atom, 6.96 g/cm³", "Neighbours: Th has 9 S (7 at 2.85 to 3.00 and 2 at 3.40 Å). S1 has 4 Th (2 at 2.85, 1 at 2.87 and 1 at 2.90 Å). S2 has 5 Th (1 at 2.90, 2 at 3.00 and 2 at 3.40 Å).", "Formation energy: −2.338 eV per atom, from fcc Th (space group Fm-3m) and orthorhombic S₈ (space group Fddd).", "Magnetism: no moments survive from a start with parallel spins.", "Band gap (LAK): 1.97 eV, direct, at Γ."]}, "run_times": {"this_calculation": ["VASP, LAK single point, 2 runs (12 atoms): 3.8 min (72 k-points) and 4.8 min (24 k-points, spin-polarised, light settings) on 4 vCPUs (AMD EPYC).", "The learned potential PET-OMat, finite-difference Hessian to precondition DFT's relaxation (12 atoms): 17 s on 4 vCPUs (Intel Xeon).", "VASP, LAK relaxation (12 atoms, 24 k-points, 5 steps): 9.3 min on 4 vCPUs (AMD EPYC).", "VASP, LAK single point with band energies (12 atoms, 32 k-points, bands at 83 k-points): 15 min on 4 vCPUs (AMD EPYC).", "Together these used 2.2 vCPU-hours."]}}